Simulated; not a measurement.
{"formula": "C12H24INaO6", "space_group": "R-3", "property": "electric field gradients and quadrupole couplings", "method": {"name": "r²SCAN+rVV10", "program": "dft", "known_error": "In our tests on 74 crystals, 83 quadrupole couplings of various elements lay typically 10% from the measured ones, and within 25% four times in five, though small ones can be far off."}, "notes": ["The gradients are for atoms at rest. Vzz is the tensor's principal value of largest size. A coupling is the size of eQVzz/h, for the isotope's tabulated quadrupole moment Q (Stone, IAEA, INDC(NDS)-0833, 2021). A site's number counts its element's sites in the structure's order.", "Spin–orbit coupling is left out, which can move the gradients at and beside I. In our tests it moved some heavy elements' by next to nothing, and Bi's in Bi₂Se₃ by over half.", "Our tests had no ²H. Where water or a CH₃, NH₃ or NH₄ group turns, a measured coupling is an average, and can be far smaller.", "The remaining notes are on the crystal's structure and ground state.", "The gap in r²SCAN+rVV10 is typically 20 to 30% too narrow, by our tests.", "With spin–orbit coupling a gap in r²SCAN+rVV10 is usually too narrow, so it needn't be nearer the real one than the gap without."], "caution": "Some of these results are doubtful; see the notes after them.", "structure": {"cell": {"a": 10.627, "c": 12.274}, "sites": [["Na", "3a", 0, 0, 0], ["H", "18f", -0.0008, 0.4863, 0.305], ["H", "18f", 0.0159, 0.8857, 0.2509], ["H", "18f", 0.0315, 0.7316, 0.2143], ["H", "18f", 0.0216, 0.7528, 0.7202], ["C", "18f", 0.0149, 0.5262, 0.3885], ["C", "18f", 0.0411, 0.2225, 0.7852], ["O", "18f", 0.0769, 0.2079, 0.8951], ["I", "3b", 0, 0, 0.5]], "relaxed_in": "r²SCAN+rVV10", "starting_structure": "a measured one from the Crystallography Open Database"}, "values": {"sites": {"Na": {"Vzz_1e21_V_per_m2": 0.26, "asymmetry": 0.0, "isotope": "23Na", "quadrupole_coupling_size_MHz": 0.654, "highest_NQR_line_MHz": 0.327}, "H1": {"Vzz_1e21_V_per_m2": 2.72, "asymmetry": 0.05, "isotope": "2H", "quadrupole_coupling_size_MHz": 0.188, "highest_NQR_line_MHz": 0.143}, "H2": {"Vzz_1e21_V_per_m2": 2.72, "asymmetry": 0.06, "isotope": "2H", "quadrupole_coupling_size_MHz": 0.188, "highest_NQR_line_MHz": 0.144}, "H3": {"Vzz_1e21_V_per_m2": 2.54, "asymmetry": 0.08, "isotope": "2H", "quadrupole_coupling_size_MHz": 0.176, "highest_NQR_line_MHz": 0.135}, "H4": {"Vzz_1e21_V_per_m2": 2.6, "asymmetry": 0.07, "isotope": "2H", "quadrupole_coupling_size_MHz": 0.18, "highest_NQR_line_MHz": 0.138}, "C1": {"Vzz_1e21_V_per_m2": 3.99, "asymmetry": 0.21}, "C2": {"Vzz_1e21_V_per_m2": 4.0, "asymmetry": 0.19}, "O": {"Vzz_1e21_V_per_m2": -18.8, "asymmetry": 0.83, "isotope": "17O", "quadrupole_coupling_size_MHz": 11.6, "highest_NQR_line_MHz": 3.16}, "I": {"Vzz_1e21_V_per_m2": -0.77, "asymmetry": 0.0, "Vzz_axis": "along c", "isotope": "127I", "quadrupole_coupling_size_MHz": 12.8, "highest_NQR_line_MHz": 3.83}}}, "ground_state": {"method": "r²SCAN+rVV10", "program": "dft", "energy_above_hull_meV_per_atom": 199, "magnetic_order": "none"}, "notes_on_the_results": {"notes": ["By Löwdin's projections, I's p orbital along the axis of Vzz holds 1.92 electrons, and the two across it 1.94 each on average. These counts move charge from anions to cations, so they compare only between sites with like neighbours, and to about 0.03 electron. In our tests an imbalance of under 0.2 electron followed the gradient poorly.", "Where the asymmetry is near 1, Vzz's sign and axis say little.", "The remaining notes are on the crystal's structure and ground state.", "Its volume ends 5% smaller than in the measured structure from which it began."]}, "run_times": {"this_property": ["r²SCAN+rVV10 single point with electric field gradients (44 atoms, 108 k-points): 9 s on 16 vCPUs (AMD EPYC).", "r²SCAN+rVV10 single point (44 atoms, 108 k-points): 15 s on 16 vCPUs (AMD EPYC).", "Together these used 6.4 vCPU-minutes."]}}